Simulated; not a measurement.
{"formula": "Hg3(PO4)Cl", "space_group": "P2_13", "property": "electric field gradients and quadrupole couplings", "method": {"name": "r²SCAN", "program": "dft", "known_error": "These runs use's own PAW data, which differ from the ground state's."}, "notes": ["The gradients are for atoms at rest. Vzz is the tensor's principal value of largest size. A coupling is the size of eQVzz/h, for the isotope's tabulated quadrupole moment Q (Stone, IAEA, INDC(NDS)-0833, 2021). A site's number counts its element's sites in the structure's order.", "Spin–orbit coupling is left out, which can move the gradients at and beside Hg. In our tests it moved some heavy elements' by next to nothing, and Bi's in Bi₂Se₃ by over half.", "We haven't compared a gradient at Hg with measurement, so the known error doesn't cover it.", "The remaining notes are on the crystal's structure and ground state.", "The gap in r²SCAN is typically 20 to 30% too narrow, by our tests."], "caution": "Some of these results are doubtful; see the notes after them.", "values": {"sites": {"Hg": {"Vzz_1e21_V_per_m2": -25.6, "asymmetry": 0.53, "Vzz_axis": "at 22° to its shortest bond (to O)", "isotope": "201Hg", "quadrupole_coupling_size_MHz": 239, "highest_NQR_line_MHz": 125}, "P": {"Vzz_1e21_V_per_m2": -2.38, "asymmetry": 0.0}, "O1": {"Vzz_1e21_V_per_m2": 8.58, "asymmetry": 0.0, "isotope": "17O", "quadrupole_coupling_size_MHz": 5.31, "highest_NQR_line_MHz": 1.59}, "O2": {"Vzz_1e21_V_per_m2": 8.96, "asymmetry": 0.95, "isotope": "17O", "quadrupole_coupling_size_MHz": 5.54, "highest_NQR_line_MHz": 1.48}, "Cl": {"Vzz_1e21_V_per_m2": -2.46, "asymmetry": 0.0, "isotope": "35Cl", "quadrupole_coupling_size_MHz": 4.85, "highest_NQR_line_MHz": 2.43}}}, "structure": {"cell": {"a": 8.348}, "sites": [["Hg", "12b", 0.0506, 0.3966, 0.3524], ["P", "4a", 0.4804, 0.4804, 0.4804], ["O", "4a", 0.375, 0.375, 0.375], ["O", "12b", 0.0942, 0.1212, 0.4107], ["Cl", "4a", 0.734, 0.734, 0.734]], "relaxed_in": "r²SCAN", "starting_structure": "a measured one from the Crystallography Open Database"}, "ground_state": {"method": "r²SCAN", "program": "dft", "energy_above_hull_meV_per_atom": 6, "magnetic_order": "none"}, "notes_on_the_results": {"notes": ["Where the asymmetry is near 1, Vzz's sign and axis say little."]}, "run_times": {"this_property": ["r²SCAN single point with electric field gradients (36 atoms, 5×5×5 k-mesh): 53 s on 4 vCPUs (Intel Xeon)."]}}